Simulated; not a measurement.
{"formula": "Zn4Al3", "space_group": "P-1", "property": "Bader charges", "method": {"name": "r²SCAN, with Bader's analysis of the density", "program": "our DFT code", "known_error": "In our tests on over 100 crystals, our DFT code's and VASP's mean charges of an element differed by 0.01 e in the median, and by about 0.3 e at most, in perchlorates, where our DFT code's match a calculation with all the electrons."}, "notes": ["Sites are numbered by element in the order of the structure's list, and are given only where an element's atoms differ by 0.05 e or more.", "A Bader charge is not an oxidation state: in a salt it's usually smaller, and in an alloy it also counts how the atoms share the space.", "Our own script averages the atoms' charges, and gives any maximum of the density on a bond between two like atoms of a non-metal or metalloid to those atoms.", "Electrons between the atoms, as in an electride, count as an atom's unless the density has a maximum there.", "The remaining notes are on the crystal's structure and ground state.", "The crystal's structure is within 0.1 Å of space group C2/m."], "values": {"mean_charges_e": {"Zn": -0.37, "Al": 0.49}, "charges_of_unlike_sites_e": {"Zn1": -0.33, "Zn2": -0.4, "Al1": 0.44, "Al2": 0.51}, "mean_basin_volumes_Å3": {"Zn": 16.2, "Al": 13.9}}, "structure": {"cell": {"a": 3.932, "b": 4.758, "c": 6.269, "alpha": 96.76, "beta": 90.57, "gamma": 113.64}, "sites": [["Zn", "2i", 0.1413, 0.2839, 0.429], ["Zn", "2i", 0.2869, 0.5739, 0.8543], ["Al", "1a", 0, 0, 0], ["Al", "2i", 0.4263, 0.8513, 0.2863]], "relaxed_in": "r²SCAN", "starting_structure": "a calculated one from the Alexandria database"}, "ground_state": {"method": "r²SCAN", "program": "our DFT code", "energy_above_hull_meV_per_atom": 42, "magnetic_order": "none"}, "run_times": {"this_property": ["Our DFT code, r²SCAN single point with Bader charges (7 atoms, 880 k-points): 14 s on 16 vCPUs (AMD EPYC)."]}}